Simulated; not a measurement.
{"formula": "Cs2K(CO3)2", "space_group": "C2/m", "property": "relaxed structure and formation energy", "method": {"name": "r²SCAN", "program": "dft", "known_error": "On oxides and halides in our tests, it missed measured formation enthalpies by 0.07 eV per atom and volumes by 1% on average. Its competing phases and elements may have used any of our builds. Put on one zero, their energies agreed within 0.13 meV per atom in nine of ten, but about one magnetic run in fifty ended in another state."}, "notes": ["The hull is built from a list of measured and predicted phases of these elements, in the same method. Most of those were relaxed by a learned potential and then loosely by DFT, which in a few left the potential's cell as it was.", "The states at the Fermi level are averaged over about 0.1 eV.", "A label such as O1 counts that element's sites, in the structure's order.", "The formation energy is relative to bcc Cs, bcc K, graphite and O₂ molecules.", "Our list of phases has no other structure of this formula, so none was compared.", "r²SCAN can give a metal moments that are too large, or that the real one lacks, and can choose the wrong order."], "caution": "Some of these results are doubtful; see the notes after them.", "values": {"formation_energy_eV_per_atom": -1.739, "energy_above_hull_meV_per_atom": 17, "cohesive_energy_eV_per_atom": 4.87, "band_gap_eV": 0.0, "states_at_fermi_level_per_eV_per_atom": 0.8, "unenhanced_sommerfeld_coefficient_mJ_per_K2_per_mol_of_atoms": 1.89, "density_g_per_cm3": 3.53, "volume_Å3_per_atom": 18.15, "magnetic_order": "ferromagnetic", "kind_of_order_is_decided_in_this_method": false, "net_moment_μB_per_formula_unit": 1.0, "dimensions_of_bonding": 3, "is_polar": false, "nearest_neighbours_Å": {"C–O": 1.28, "K–O": 2.69, "Cs–O": 3.14}, "neighbours": {"Cs": "12 O at 3.14 to 3.84 Å and 4 C (1 at 3.51, 2 at 3.56 and 1 at 3.58 Å)", "K": "6 O (4 at 2.69 and 2 at 2.71 Å) [KO₆ octahedron, angles 86 to 94°]", "C": "3 O at 1.28 Å and 4 Cs (1 at 3.51, 2 at 3.56 and 1 at 3.58 Å)", "O1": "1 C at 1.28 Å, 1 K at 2.71 Å and 4 Cs (2 at 3.16, 1 at 3.49 and 1 at 3.84 Å)", "O2": "1 C at 1.28 Å, 1 K at 2.69 Å and 4 Cs (2 at 3.14, 1 at 3.34 and 1 at 3.84 Å)"}, "shortest_distances_of_other_pairs_Å": {"Cs–Cs": 3.97}, "lowest_mixture_of_other_formulas": [{"formula": "CsKCO3", "space_group": "P6_3/mmc", "share_of_atoms": 0.545, "formation_energy_eV_per_atom": -1.9, "structure_is_from": "Alexandria"}, {"formula": "Cs2C2O5", "space_group": "P2_1", "share_of_atoms": 0.409, "formation_energy_eV_per_atom": -1.755, "structure_is_from": "our own calculations"}, {"formula": "O2", "space_group": "C2/m", "share_of_atoms": 0.045, "formation_energy_eV_per_atom": -0.028, "structure_is_from": "the Materials Project"}], "energy_above_that_mixture_meV_per_atom": 17}, "structure": {"cell": {"a": 10.703, "b": 6.035, "c": 7.19, "beta": 120.7}, "sites": [["Cs", "4i", 0.2155, 0, 0.6711], ["K", "2a", 0, 0, 0], ["C", "4i", 0.4229, 0, 0.2385], ["O", "4i", 0.2938, 0, 0.2062], ["O", "8j", 0.0129, 0.3162, 0.7476]], "relaxed_in": "r²SCAN", "before_relaxation": {"source": "a calculated one from the Alexandria database", "space_group": "C2/m", "cell": {"a": 10.872, "b": 6.013, "c": 7.695, "beta": 120.15}, "sites": [["Cs", "4i", 0.209, 0, 0.6758], ["K", "2a", 0, 0, 0], ["C", "4i", 0.4318, 0, 0.2343], ["O", "4i", 0.2996, 0, 0.1867], ["O", "8j", 0.002, 0.3135, 0.7428]]}}, "notes_on_the_results": {"notes": ["DFT reaches this structure both by itself and after a learned potential has taken the relaxation's first steps. No distortion of lower symmetry was looked for, except any that an order of spins or orbitals brings, so the crystal may be unstable against one.", "The magnetic order is undecided, since a rougher run with opposed spins, which are slight within the atomic spheres, ended near or below parallel spins and wasn't followed up.", "Its Fermi level lies less than 0.1 eV above a gap of about 0.6 eV, with 1 electron between them for every 11 atoms, and about 0.1 eV below a gap of about 5.0 eV, with 1 hole between them for every 11 atoms. The crystal's carriers and moments are those of holes in its anions' p bands. A functional without exact exchange spreads such holes too far, and so can a hybrid on the same symmetric structure. A real crystal would probably trap them, on single anions or in bonds between two, and not be a magnetic metal."]}, "run_times": {"relaxation_and_ground_state": ["The learned potential PET-MAD, first guess at the structure, which DFT may not use (11 atoms): 14 s on 4 vCPUs (AMD EPYC).", "r²SCAN single point, 9 runs (11 atoms): from 12 s (100 k-points, light settings) to 28 s (100 k-points, spin-polarised, light settings) on 4 vCPUs (Intel Xeon), summing to 2.9 min.", "r²SCAN single point, 4 runs: from 8 s (11 atoms, 448 k-points, spin-polarised) to 16 s (11 atoms, 448 k-points) on 16 vCPUs, summing to 46 s.", "r²SCAN relaxation, 3 runs (11 atoms, spin-polarised): from 5 s (100 k-points, 2 steps) to 36 s (180 k-points, 7 steps) on 16 vCPUs, summing to 64 s.", "r²SCAN single point with band energies, 2 runs (11 atoms, 448 k-points, spin-polarised): 16 s (bands at 334 k-points) and 26 s (bands at 5 k-points) on 16 vCPUs.", "Together these used 53 vCPU-minutes."]}}